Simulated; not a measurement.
{"formula": "Co3NiSi8", "space_group": "Pm-3m", "property": "core-level shift in X-ray photoemission", "of": {"line": "Si 2p", "reference": "silicon, in space group 227"}, "method": {"name": "r²SCAN without spin–orbit coupling, with a core electron lifted to the Fermi level on one atom in a supercell of 48 atoms, and the valence electrons relaxed (ΔSCF). Our own script subtracts the reference crystal's result", "program": "VASP 6.6.1, with our DFT code and pydefect 0.10.1 for a charged supercell's images", "known_error": "In our tests on 43 lines of metals it missed the measured shifts by 0.3 eV on average, and Pd's and Pt's in intermetallics were about 0.6 too high."}, "notes": ["The reference is counted from its valence band's top, so the shift is higher than it would be from its Fermi level, by up to its gap. The reference's hole is corrected for its periodic images, and that is subtracted with it.", "A positive shift is a higher binding energy than the reference's. The initial-state part is from the level's depth in the ground state, and the screening part is positive where the hole is screened less well than in the reference. Satellites, vibrations and surfaces are left out.", "The level's depth is from the crystal's own cell, and the screening part from two runs of the supercell with the same settings, with the hole and without. There the hole's atom is a species of its own, and the others may have softer PAW files.", "The reference was calculated at its measured structure."], "values": {"binding_energy_from_the_fermi_level_eV": 99.32, "binding_energy_shift_eV": 0.53, "initial_state_part_eV": 0.76, "screening_part_eV": -0.23, "counted_from": "the Fermi level", "reference_counted_from": "the valence band's top"}, "structure": {"cell": {"a": 5.324}, "sites": [["Co", "3c", 0, 0.5, 0.5], ["Ni", "1a", 0, 0, 0], ["Si", "8g", 0.2521, 0.2521, 0.2521]], "relaxed_in": "r²SCAN", "starting_structure": "an ordered model of a disordered alloy, made by putting other elements into a structure from the Materials Project or the Crystallography Open Database and relaxing it with the learned potential PET-OMat"}, "ground_state": {"method": "r²SCAN", "program": "our DFT code", "energy_above_hull_meV_per_atom": 0, "magnetic_order": "none"}, "run_times": {"this_property": ["Our DFT code, r²SCAN DFPT permittivity and Born charges with their ground state (2 atoms, 9×9×9 k-mesh, further k-points of its own for the field's response): 3 s on 4 vCPUs (AMD EPYC).", "pydefect, image-charge correction: 2 s on 4 vCPUs (AMD EPYC).", "Its runs, timed or not, include those on its reference."]}}